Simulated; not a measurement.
{"formula": "Nb2WZn", "space_group": "P4/mmm", "property": "relaxed structure and formation energy", "method": {"name": "r²SCAN", "program": "dft", "known_error": "On alloys and other crystals with few anions or none in our tests, it missed measured formation enthalpies by 0.05 eV per atom and volumes by 1.5% on average. Its competing phases and elements may have used any of our builds. Put on one zero, their energies agreed within 0.13 meV per atom in nine of ten, but about one magnetic run in fifty ended in another state."}, "notes": ["A learned potential took the relaxation's first steps, and DFT finished it. No distortion of lower symmetry was looked for, except any that an order of spins or orbitals brings, so the crystal may be unstable against one.", "The values with spin–orbit coupling rest on a further run, with no atom moved. All the others leave it out.", "The hull is built from a list of measured and predicted phases of these elements, in the same method. Most of those were relaxed by a learned potential and then loosely by DFT, which in a few left the potential's cell as it was.", "In our tests the cohesive energies of 22 transition metals missed by 0.4 eV per atom on average, and a compound carries its elements' errors in proportion.", "The states at the Fermi level are averaged over about 0.1 eV.", "The formation energy is relative to bcc Nb, bcc W and hcp Zn.", "Our list of phases has no other structure of this formula, so none was compared."], "values": {"formation_energy_eV_per_atom": -0.039, "energy_above_hull_meV_per_atom": 85, "cohesive_energy_eV_per_atom": 5.62, "band_gap_eV": 0.0, "states_at_fermi_level_per_eV_per_atom": 0.33, "unenhanced_sommerfeld_coefficient_mJ_per_K2_per_mol_of_atoms": 0.78, "density_g_per_cm3": 10.96, "volume_Å3_per_atom": 16.47, "magnetic_order": "none", "formation_energy_with_spin_orbit_eV_per_atom": -0.03, "band_gap_with_spin_orbit_eV": 0.0, "states_at_fermi_level_with_spin_orbit_per_eV_per_atom": 0.33, "dimensions_of_bonding": 3, "is_polar": false, "nearest_neighbours_Å": {"Nb–W": 2.78, "Nb–Zn": 2.78}, "neighbours": {"Nb": "4 W at 2.78 Å, 4 Zn at 2.78 Å and 6 Nb (1 at 3.04, 1 at 3.06 and 4 at 3.28 Å)", "W": "8 Nb at 2.78 Å, 2 Zn at 3.05 Å and 4 W at 3.28 Å", "Zn": "8 Nb at 2.78 Å, 2 W at 3.05 Å and 4 Zn at 3.28 Å"}, "lowest_mixture_of_other_formulas": [{"formula": "NbW", "space_group": "Fd-3m", "share_of_atoms": 0.5, "formation_energy_eV_per_atom": -0.058, "structure_is_from": "OQMD"}, {"formula": "Nb6Zn7", "space_group": "R-3m", "share_of_atoms": 0.464, "formation_energy_eV_per_atom": -0.204, "structure_is_from": "the Materials Project"}, {"formula": "Nb", "share_of_atoms": 0.036}], "energy_above_that_mixture_meV_per_atom": 85}, "structure": {"cell": {"a": 3.285, "c": 6.107}, "sites": [["Nb", "2g", 0, 0, 0.2492], ["W", "1c", 0.5, 0.5, 0], ["Zn", "1d", 0.5, 0.5, 0.5]], "relaxed_in": "r²SCAN", "before_relaxation": {"source": "a calculated one from the Alexandria database", "space_group": "P4/mmm", "cell": {"a": 3.307, "c": 6.149}, "sites": [["Nb", "2g", 0, 0, 0.2486], ["W", "1c", 0.5, 0.5, 0], ["Zn", "1d", 0.5, 0.5, 0.5]]}}, "notes_on_the_results": {"notes": ["No lower state came from starting with parallel spins."]}, "run_times": {"relaxation_and_ground_state": ["The learned potential PET-MAD, first guess at the structure, which DFT may not use (4 atoms): 13 s on 4 vCPUs (AMD EPYC).", "r²SCAN single point, 4 runs (4 atoms): from 6 s (486 k-points, light settings) to 9 s (486 k-points, spin-polarised, light settings) on 4 vCPUs (Intel Xeon), summing to 30 s.", "r²SCAN relaxation (4 atoms, 576 k-points, 6 steps): 11 s on 4 vCPUs (Intel Xeon).", "r²SCAN relaxation (4 atoms, 3,150 k-points, 5 steps): 14 s on 16 vCPUs (Intel Xeon).", "r²SCAN single point with band energies (4 atoms, 648 k-points, bands at 288 k-points): 15 s on 4 vCPUs (Intel Xeon).", "r²SCAN single point with density of states (4 atoms, 2,250 k-points): 20 s on 4 vCPUs (Intel Xeon).", "r²SCAN+SOC single point with density of states (4 atoms, 2,250 k-points): 25 s on 16 vCPUs (Intel Xeon).", "Together these used 16 vCPU-minutes."]}}